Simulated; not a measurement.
{"material": "Ni₃Sn with Cu on 2 of 18 Ni sites", "family": "alloyed compounds of solder joints and wire bonds", "design": {"compound": "Ni3Sn", "pad_additive": "Cu", "pad_percent": 10, "solder_additive": "none", "solder_percent": 40}, "formula": "Ni8CuSn3", "started_from": "a measured structure of the plain compound (Lyubimtsev et al., Journal of Alloys and Compounds 340, 167, 2002; Crystallography Open Database 1534846)", "space_group_of_that_start": "P6_3/mmc", "method": "r²SCAN, at 0 K, with the cell and atoms relaxed and without spin–orbit coupling. Most runs of bands are", "check_against_measurements": {"summary": "For plain compounds the change of volume passed its check against diffraction, where differences between two missed by 1.6 percentage points (root mean square, 106 crystals), or 2.1 for those of Fe and Co (19). So did an additive's effect on it in alloys without Fe or Co, missing by 0.8 in 10 series. The heat was compared with calorimetry on 52 crystals, and on 11 additions, whose effects it missed by 3.7 kJ for each mole of atoms, against a bar of 2.5, and the energy above rivals is unchecked.", "properties": {"change of volume": {"bar": "missed, with an error in an additive's effect of 1.01 percentage points in alloys with Fe or Co, the only ones that missed, against a bar of 1 and 1.7 for predicting no change", "least_change_taken_as_resolved": "2.2 percentage points"}, "heat of reaction": {"bar": "missed, with an error in a change of 11 kJ for each mole of atoms, against a bar of 8 and 27 for predicting no change", "least_change_taken_as_resolved": "11.1 kJ/mol of atoms"}}}, "warnings": "The compound is in the lowest of the ordered structures that were tried, which isn't always the one that is known, and it may form only when hot or under pressure. Most measured compounds of Cu, Ni, Fe and Co give out more heat than is calculated, so a positive heat needn't mean that one doesn't form. The rivals are the elements and a list of binary compounds, calculated in the same way, with no solid solutions or ternary compounds. Phonons aren't tested.", "volume_change_on_forming_from_the_solid_elements_percent": -14.82, "heat_of_formation_kJ_per_mole_of_atoms": -13.8, "energy_above_its_rivals_kJ_per_mole_of_atoms": 2.22, "rivals_lowest_mixture_by_shares_of_the_atoms": {"Ni": 0.292, "Cu": 0.083, "Ni3Sn2": 0.625}, "largest_move_of_an_atom_on_relaxing_angstrom": 0.06, "largest_strain_of_the_cells_shape_percent": 0.7, "passes_the_test_of_stability": true, "test_of_stability": "On relaxing, no atom moves by over 0.6 Å and the cell's shape strains by at most 12%. The crystal also lies at most 5 kJ for each mole of atoms above its rivals, or, if the compound without additives already lies above its own rivals, at most 5 kJ more than that.", "volume_cubic_angstrom_per_atom": 12.654, "density_g_per_cm3": 9.724, "structure_before_relaxing": {"cell_angstrom": [[4.974, -4.5576, 0.0], [4.974, 4.5576, 0.0], [-0.798, 0.0, 6.6989]], "symbols": ["Cu", "Cu", "Ni", "Ni", "Ni", "Ni", "Sn", "Sn", "Ni", "Ni", "Ni", "Ni", "Ni", "Ni", "Sn", "Sn", "Ni", "Ni", "Ni", "Ni", "Ni", "Ni", "Sn", "Sn"], "fractional_positions": [[0.5892, 0.4108, 0.75], [0.4108, 0.5892, 0.25], [0.75587, 0.41667, 0.42253], [0.24413, 0.58333, 0.57747], [0.41667, 0.75587, 0.92253], [0.58333, 0.24413, 0.07747], [0.75, 0.58333, 0.08333], [0.25, 0.41667, 0.91667], [0.25587, 0.07747, 0.08333], [0.07747, 0.25587, 0.58333], [0.42253, 0.08333, 0.75587], [0.9108, 0.25, 0.9108], [0.08333, 0.42253, 0.25587], [0.25, 0.9108, 0.4108], [0.41667, 0.25, 0.41667], [0.91667, 0.08333, 0.25], [0.92253, 0.74413, 0.41667], [0.74413, 0.92253, 0.91667], [0.0892, 0.75, 0.0892], [0.57747, 0.91667, 0.24413], [0.75, 0.0892, 0.5892], [0.91667, 0.57747, 0.74413], [0.08333, 0.91667, 0.75], [0.58333, 0.75, 0.58333]]}, "structure_after_relaxing": {"cell_angstrom": [[4.9928, -4.5261, 0.0019], [4.9928, 4.5261, 0.0019], [-0.7986, 0.0, 6.7191]], "symbols": ["Cu", "Cu", "Ni", "Ni", "Ni", "Ni", "Sn", "Sn", "Ni", "Ni", "Ni", "Ni", "Ni", "Ni", "Sn", "Sn", "Ni", "Ni", "Ni", "Ni", "Ni", "Ni", "Sn", "Sn"], "fractional_positions": [[0.59551, 0.40449, 0.75], [0.40449, 0.59551, 0.25], [0.7509, 0.41966, 0.42156], [0.2491, 0.58034, 0.57844], [0.41966, 0.7509, 0.92156], [0.58034, 0.2491, 0.07844], [0.75733, 0.58531, 0.08479], [0.24267, 0.41469, 0.91521], [0.25792, 0.07334, 0.08305], [0.07334, 0.25792, 0.58305], [0.42185, 0.08482, 0.75896], [0.91056, 0.24771, 0.9118], [0.08482, 0.42185, 0.25896], [0.24771, 0.91056, 0.4118], [0.41469, 0.24267, 0.41521], [0.91542, 0.08458, 0.25], [0.92666, 0.74208, 0.41695], [0.74208, 0.92666, 0.91695], [0.08944, 0.75229, 0.0882], [0.57815, 0.91518, 0.24104], [0.75229, 0.08944, 0.5882], [0.91518, 0.57815, 0.74104], [0.08458, 0.91542, 0.75], [0.58531, 0.75733, 0.58479]]}, "unchecked_band_gap_on_the_k_mesh_eV_negative_for_an_overlap": {"r²SCAN": -0.35, "HSE06 (r²SCAN's plus their difference on a coarser mesh)": -0.48}, "additives_sites": "One ordered arrangement, the lowest that the learned potential PET-MAD found on relaxing candidates. It also gave the starting volume.", "unused_percentage": "Where the design's additive is \"none\", nothing is added, and the percentage beside it has no effect.", "run_times": ["search of arrangements with the learned potential PET-MAD (24 atoms): 39 s on 16 vCPUs (AMD EPYC).", "r²SCAN relaxation of the cell, 2 runs (24 atoms): 165 to 338 s each on 16 vCPUs (AMD EPYC, Intel Xeon).", "r²SCAN bands in the DFT code, 2 runs (24 atoms): 19 to 103 s each on 16 vCPUs (AMD EPYC, Intel Xeon).", "HSE06 bands in the DFT code (24 atoms): 994 s on 16 vCPUs (Intel Xeon)."]}